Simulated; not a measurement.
{"formula": "Hg2(AsO4)F", "space_group": "C2/c", "property": "point defect", "of": {"defect": "Li on Hg's site", "site": ["Hg", "8f", 0.1518, 0.3871, 0.8414]}, "method": {"name": "r²SCAN supercell at one k-point, searched from several starting structures in PBEsol, relaxed in VASP, given its energies by single points in our DFT code, corrected for its size, and set against HSE06's band edges", "program": "VASP 6.6.1 for the supercells' structures, with our DFT code for their energies, our DFT code for the band edges and the permittivity, and pydefect 0.10.1 for the correction", "known_error": "Twenty-four acceptors' levels were 0.26 eV from measured ones on average, and mostly too deep, and localised holes were up to 0.8 eV too deep; formation energies were 0.5 eV off for Schottky and Frenkel pairs, nearly all in halides, and a like calculation of neutral oxygen vacancies was 0.8 eV off. All those tests but the oxygen vacancies' had VASP's energies for the supercells, and not our DFT code's. The cells weren't relaxed again in our DFT code, which would usually change the energies only slightly."}, "notes": ["Charges from +1 to −1 were calculated, in a supercell of 96 atoms whose images lie 11.8 Å apart. There, at one mean-value k-point, away from Γ, VASP relaxed eleven defect structures with PBEsol, and then, with r²SCAN, the best at each charge that the defect held. A relaxation stops, often at its first step in the second functional, once it is predicted to gain under 4 meV more in the first or 8 meV in the second, and that gain is counted. One that runs out of steps may have up to 50 meV left. The size correction (after Kumagai and Oba) uses a static permittivity of 10.7 to 15.9 by axis. Of two sites it is on the one that is lowest at a charge of −1, by 0.03 eV in PBEsol. Its other charges were started only there, and on another site its levels may differ.", "Only the nearest neighbours are listed, so longer bonds may be left out.", "The remaining notes are on the crystal's structure and ground state.", "The gap in r²SCAN is typically 20 to 30% too narrow, by our tests."], "caution": "Some of these results are doubtful; see the notes after them.", "values": {"host_band_gap_eV": 2.21, "stable_charges": [0, -1], "further_charges_may_be_stable": true, "transition_levels": [{"charges": "0/-1", "above_valence_band_eV": 0.76, "below_conduction_band_eV": 1.44, "kind": "hole localised at the defect"}], "formation_energy_with_fermi_level_at_valence_band_top_eV": {"0": 1.91, "-1": 2.67}, "formation_energy_with_fermi_level_in_mid_gap_eV": 1.57, "growth_for_these_energies": {"chemical_potentials_from_elements_at_0_K_eV": {"Li": -4.07, "Hg": -0.44}, "in_equilibrium_with": ["solid Hg₃(AsO₄)₂ from the Materials Project", "solid HgF from the Materials Project", "solid LiF from the Materials Project", "solid HgAs₂O₆ from the Materials Project"]}, "unpaired_electrons": {"0": 1, "-1": 0}}, "structure": {"cell": {"a": 14.915, "b": 6.748, "c": 11.815, "beta": 124.04}, "sites": [["Hg", "8f", 0.0527, 0.2473, 0.4868], ["Hg", "8f", 0.1518, 0.3871, 0.8414], ["As", "8f", 0.1777, 0.1076, 0.3053], ["O", "8f", 0.0852, 0.0593, 0.1381], ["O", "8f", 0.1358, 0.2995, 0.3575], ["O", "8f", 0.1878, 0.0847, 0.904], ["O", "8f", 0.2034, 0.3414, 0.6752], ["F", "8f", 0.0124, 0.4147, 0.8913]], "relaxed_in": "r²SCAN", "starting_structure": "a guess, made by putting other elements into another crystal's structure, and relaxing or resizing it with learned potentials"}, "ground_state": {"method": "r²SCAN", "program": "our DFT code", "energy_above_hull_meV_per_atom": 0, "magnetic_order": "none"}, "notes_on_the_results": {"notes": ["Aligned by the mean electrostatic potential, HSE06's valence-band top lies 0.70 eV below r²SCAN's, and its conduction-band bottom 0.39 eV above r²SCAN's, whose gap is 1.11 eV with the supercell's settings. These values leave out spin–orbit coupling, which narrows the ground state's gap by 0.05 eV. Unless it is said below, a deep level stays put while those edges move, so its depth changes by that edge's shift.", "The formation energies and levels are from single points in our DFT code with r²SCAN, at the same k-point, on the structures that VASP relaxed: the perfect cell's and the defect's at a charge of −1, and also as the trapped hole distorts it. The elements' energies are our DFT code's too, as the chemical potentials are. The structures, the spins, the orbitals that decide which states count and the relaxation that follows a capture are VASP's. So are r²SCAN's own gap and band edges above. Any other structure's energy is VASP's, plus the two codes' difference at the nearest of those charges.", "At the level (0/−1) the hole is localised on and around one Hg (one with 2 O neighbours). Its energy is taken from the orbital that it empties, in the distorted cell with that orbital filled, since r²SCAN would spread it out, and moves with the valence-band top from r²SCAN to HSE06. In our tests holes that spread this far over their neighbours came out 0.2 to 0.3 eV too deep in a cell of the usual size. It isn't known whether the defect can turn positive, since no starting structure put a second hole into the first one's distortion.", "At a charge of −1, it has 2 F at 2.00 to 2.05 Å and 4 O at 2.06 to 2.70 Å, where Hg had 4 O at 2.13 to 2.60 Å and 2 F at 2.46 Å, and lies 0.4 Å off the site. At a charge of 0 the defect has the localised hole. 37% of its orbital is on one Hg, with 40% in all on three O and 9% on one F nearby. The Hg's 2 bonds to O, of 2.12 to 2.16 Å, shorten by 0.03 Å. At one O, the angle between its two bonds closes from 131° to 122°. Farther out, one F at 2.57 Å moves most, by 0.43 Å inwards.", "By these energies the crystal can't form from F₂ and O₂ at 1000 K and 1 bar (−1.09 eV for F and −1.10 eV for O), so the growth that needs the least of those gases is taken, whether or not it is the best.", "The following capture's numbers are only for information, and aren't settled, since the carrier is loosely trapped, and in GaN such a one's emission came out 0.8 eV too low. At a charge of 0 the defect can capture an electron from the conduction-band bottom, which frees 1.44 eV. The atoms then move, by 4.7 amu^½ Å in mass-weighted distance, and give 0.97 eV to phonons, so the emission peaks at 0.47 eV. Of that relaxation, 0.27 eV is the correction for the cell's size, mostly for the ions' polarisation beyond it. The motion and its forces are only those within the cell. By the forces that set off that motion, the phonons' mean energy is 60 meV, and so the Huang–Rhys factor is 16. That makes the band 0.57 eV wide at half its height in the cold, and 0.63 eV at 300 K. The two states' parabolas cross 0.06 eV up, which is the classical barrier to capture without light. Any error in HSE06's gap passes into these energies.", "Whether the perfect crystal traps a hole as deeply isn't known."]}, "run_times": {"this_property": ["Our DFT code, r²SCAN single point (32 atoms, 24 k-points): 27 s on 4 vCPUs (Intel Xeon).", "Our DFT code, r²SCAN single point (32 atoms, 72 k-points): 18 s on 16 vCPUs (Intel Xeon).", "Our DFT code, HSE06 single point with band energies (32 atoms, 45 k-points, bands at 1 k-point): 8.7 min on 32 vCPUs (Intel Xeon).", "Our DFT code, r²SCAN single point with band energies (32 atoms, 45 k-points, bands at 4 k-points): 13 s on 16 vCPUs (AMD EPYC).", "Our DFT code, r²SCAN DFPT Γ-point phonons, permittivity and Born charges with their ground state (32 atoms, 60 k-points, further k-points of its own for the field's response): 14 min on 16 vCPUs (Intel Xeon).", "pydefect, finite-size charge corrections, 18 runs: 2 to 4 s each on 4 vCPUs, summing to 40 s.", "Our DFT code, r²SCAN single point, 3 runs (96 atoms, 1 k-point): from 1.7 min to 2.0 min (both of those: charged cell) on 4 vCPUs (Intel Xeon), summing to 5.4 min.", "Our DFT code, r²SCAN single point with band energies (32 atoms, 45 k-points, bands at 13 k-points): 70 s on 4 vCPUs (Intel Xeon).", "Its runs, timed or not, include those on the perfect crystal, and any on an element, but not those behind its hull of competing phases."]}}